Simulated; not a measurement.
{"formula": "Mn4B3", "space_group": "Pnma", "property": "electric field gradients and quadrupole couplings", "method": {"name": "r²SCAN", "program": "dft", "known_error": "In our tests on 74 crystals, none a known magnet or with a U, 83 quadrupole couplings lay typically 10% from the measured ones, but small ones can be far off, and in four salts with nearly degenerate d orbitals Fe's Mössbauer splittings were mostly 1.6 to 3 times too large."}, "notes": ["The gradients are for atoms at rest. Vzz is the tensor's principal value of largest size. A coupling is the size of eQVzz/h, for the isotope's tabulated quadrupole moment Q (Stone, IAEA, INDC(NDS)-0833, 2021). A site's number counts its element's sites in the structure's order.", "The remaining notes are on the crystal's structure and ground state.", "r²SCAN can give a metal moments that are too large, or that the real one lacks, and can choose the wrong order."], "caution": "Some of these results are doubtful; see the notes after them.", "values": {"sites": {"Mn1": {"Vzz_1e21_V_per_m2": 2.26, "asymmetry": 0.44, "isotope": "55Mn", "quadrupole_coupling_size_MHz": 18.1, "highest_NQR_line_MHz": 5.24}, "Mn2": {"Vzz_1e21_V_per_m2": -1.38, "asymmetry": 0.59, "isotope": "55Mn", "quadrupole_coupling_size_MHz": 11.0, "highest_NQR_line_MHz": 3.13}, "Mn3": {"Vzz_1e21_V_per_m2": -3.87, "asymmetry": 0.92, "isotope": "55Mn", "quadrupole_coupling_size_MHz": 30.9, "highest_NQR_line_MHz": 8.28}, "Mn4": {"Vzz_1e21_V_per_m2": -2.01, "asymmetry": 0.86, "isotope": "55Mn", "quadrupole_coupling_size_MHz": 16.0, "highest_NQR_line_MHz": 4.33}, "B1": {"Vzz_1e21_V_per_m2": 0.32, "asymmetry": 0.24, "isotope": "11B", "quadrupole_coupling_size_MHz": 0.318, "highest_NQR_line_MHz": 0.161}, "B2": {"Vzz_1e21_V_per_m2": 0.64, "asymmetry": 0.28, "isotope": "11B", "quadrupole_coupling_size_MHz": 0.627, "highest_NQR_line_MHz": 0.318}, "B3": {"Vzz_1e21_V_per_m2": -0.4, "asymmetry": 0.27, "isotope": "11B", "quadrupole_coupling_size_MHz": 0.393, "highest_NQR_line_MHz": 0.199}}}, "structure": {"cell": {"a": 12.371, "b": 2.983, "c": 6.77}, "sites": [["Mn", "4c", 0.0502, 0.25, 0.2484], ["Mn", "4c", 0.1272, 0.25, 0.8444], ["Mn", "4c", 0.3018, 0.25, 0.6249], ["Mn", "4c", 0.3461, 0.25, 0.0102], ["B", "4c", 0.0237, 0.25, 0.5611], ["B", "4c", 0.24, 0.25, 0.3224], ["B", "4c", 0.4624, 0.25, 0.521]], "relaxed_in": "r²SCAN", "starting_structure": "a guess, made by putting other elements into another crystal's structure, and relaxing or resizing it with learned potentials"}, "ground_state": {"method": "r²SCAN", "program": "dft", "energy_above_hull_meV_per_atom": 78, "magnetic_order": "antiferromagnetic"}, "notes_on_the_results": {"notes": ["By Löwdin's projections, B1's p orbital along the axis of Vzz holds 0.96 electrons, and the two across it 0.93 each on average; B2's p orbital along the axis of Vzz holds 0.95 electrons, and the two across it 0.98 each on average; B3's p orbital along the axis of Vzz holds 0.99 electrons, and the two across it 0.91 each on average. These counts move charge from anions to cations, so they compare only between sites with like neighbours, and to about 0.03 electron. In our tests an imbalance of under 0.2 electron followed the gradient poorly.", "At Mn1, Mn2, Mn3 and Mn4, a coarser mesh of k-points may change the gradient by up to a quarter, or by 0.04 × 10²¹ V/m² where it is small.", "The gradients are those of the magnetic state, whose order, uneven filling of the orbitals or slight distortion can give a site a gradient or an asymmetry that the structure's symmetry forbids. Where it makes a site's atoms differ, the largest is given. Vzz runs from +0.22 to +0.32 at B1, from +0.42 to +0.64 at B2, from −0.40 to −0.36 at B3, from +0.42 to +2.26 at Mn1, from −1.38 to −1.04 at Mn2, from −3.87 to −1.63 at Mn3 and from −2.01 to +1.87 at Mn4. An NQR line leaves out the hyperfine field of that order, which would split it.", "Where the asymmetry is near 1, Vzz's sign and axis say little.", "The remaining notes are on the crystal's structure and ground state.", "Learned potentials relaxed some other structures of this formula and put them higher, and DFT didn't calculate them, so one may still be lower.", "In its magnetic order, a distortion shifts atoms by up to 0.03 Å, which is averaged out in the structure that is given."]}, "run_times": {"this_property": ["r²SCAN single point with electric field gradients, 2 runs (56 atoms, spin-polarised): 2.4 min (120 k-points) and 6.6 min (216 k-points) on 16 vCPUs (AMD EPYC).", "r²SCAN single point (56 atoms, 198 k-points, spin-polarised): 5.8 min on 16 vCPUs (AMD EPYC).", "Together these used 3.9 vCPU-hours."]}}